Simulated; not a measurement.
{"formula": "MgNi4As2", "space_group": "P4_2/mnm", "property": "relaxed structure and formation energy", "method": {"name": "r²SCAN", "program": "dft", "known_error": "On compounds other than oxides and halides in our tests, it missed measured formation enthalpies by 0.06 eV per atom and volumes by 1.6% on average. Its competing phases and elements may have used any of our builds. Put on one zero, their energies agreed within 0.13 meV per atom in nine of ten, but about one magnetic run in fifty ended in another state."}, "notes": ["A learned potential took the relaxation's first steps, and DFT finished it. No distortion of lower symmetry was looked for, except any that an order of spins or orbitals brings, so the crystal may be unstable against one.", "The hull is built from a list of measured and predicted phases of these elements, in the same method. Most of those were relaxed by a learned potential and then loosely by DFT, which in a few left the potential's cell as it was.", "In our tests the cohesive energies of 22 transition metals missed by 0.4 eV per atom on average, and a compound carries its elements' errors in proportion.", "The states at the Fermi level are averaged over about 0.1 eV.", "The formation energy is relative to hcp Mg, ferromagnetic fcc Ni and black As (not its usual form).", "Our list of phases has no other structure of this formula, so none was compared."], "structure": {"cell": {"a": 7.146, "c": 3.644}, "sites": [["Mg", "2a", 0, 0, 0], ["Ni", "8i", 0.1652, 0.5782, 0], ["As", "4f", 0.2733, 0.2733, 0]], "relaxed_in": "r²SCAN", "before_relaxation": {"source": "a calculated one, made by putting other elements into a structure from the Materials Project or the Crystallography Open Database and relaxing it with the learned potential PET-OMat", "space_group": "P4_2/mnm", "cell": {"a": 7.142, "c": 3.73}, "sites": [["Mg", "2a", 0, 0, 0], ["Ni", "8i", 0.1615, 0.5826, 0], ["As", "4f", 0.2756, 0.2756, 0]]}}, "values": {"formation_energy_eV_per_atom": -0.324, "energy_above_hull_meV_per_atom": 11, "cohesive_energy_eV_per_atom": 4.05, "band_gap_eV": 0.0, "states_at_fermi_level_per_eV_per_atom": 0.5, "unenhanced_sommerfeld_coefficient_mJ_per_K2_per_mol_of_atoms": 1.18, "density_g_per_cm3": 7.3, "volume_Å3_per_atom": 13.29, "magnetic_order": "none", "dimensions_of_bonding": 3, "is_polar": false, "nearest_neighbours_Å": {"Ni–As": 2.31, "Mg–As": 2.76}, "neighbours": {"Mg": "6 As (2 at 2.76 and 4 at 2.93 Å) [MgAs₆ octahedron, angles 77 to 103°]", "Ni": "3 As (1 at 2.31 and 2 at 2.34 Å) and 6 Ni (5 at 2.59 and 1 at 2.61 Å)", "As": "6 Ni (2 at 2.31 and 4 at 2.34 Å) and 3 Mg (1 at 2.76 and 2 at 2.93 Å)"}, "shortest_distances_of_other_pairs_Å": {"Mg–Ni": 3.06, "Mg–Mg": 3.64}, "lowest_mixture_of_other_formulas": [{"formula": "Ni12As5", "space_group": "I4/m", "share_of_atoms": 0.648, "formation_energy_eV_per_atom": -0.224, "structure_is_by_analogy": true}, {"formula": "Mg3As2", "space_group": "Ia-3", "share_of_atoms": 0.238, "formation_energy_eV_per_atom": -0.794, "structure_is_from": "the Materials Project"}, {"formula": "Ni", "share_of_atoms": 0.114}], "energy_above_that_mixture_meV_per_atom": 11}, "notes_on_the_results": {"notes": ["Through its 6 As, Mg shares edges with 2 Mg and 12 Ni, and corners with 8 Mg (Mg–As–Mg 141°) and 12 Ni. Through its 3 As, Ni shares edges with 3 Mg and 1 Ni, and corners with 3 Mg and 13 Ni (Ni–As–Ni 68 to 146°).", "The relaxed crystal is itself among the listed phases, one from Alexandria.", "No lower state came from starting with parallel or opposed spins."]}, "run_times": {"relaxation_and_ground_state": ["The learned potential PET-OMat, first guess at the structure, which DFT may not use (14 atoms): 10 s on 4 vCPUs (AMD EPYC).", "r²SCAN single point, 10 runs (14 atoms): from 10 s (180 k-points, light settings) to 46 s (180 k-points, spin-polarised, light settings) on 4 vCPUs, summing to 3.4 min.", "r²SCAN single point, 2 runs (spin-polarised, light settings): 5 s (14 atoms, 180 k-points) and 11 s (28 atoms, 96 k-points) on 16 vCPUs (AMD EPYC).", "r²SCAN single point (14 atoms, 180 k-points, spin-polarised, light settings): 3 s on one H100 GPU.", "r²SCAN relaxation, 2 runs (14 atoms): 24 s (192 k-points, 5 steps) and 42 s (450 k-points, 4 steps) on 4 vCPUs (Intel Xeon 6975P-C).", "r²SCAN single point with band energies (14 atoms, 224 k-points, bands at 138 k-points): 2.1 min on 4 vCPUs (AMD EPYC 7R43).", "Together these used 31 vCPU-minutes and 3 s of an H100."]}}